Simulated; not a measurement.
{"material": "amorphous Ta₀.₉Hf₀.₁O₂.₄₅ on monolayer MoS₂", "family": "amorphous insulators on monolayer channels", "design": {"channel": "MoS2", "host": "Ta", "guest": "Hf", "share": 0.1, "nitrogen": 0}, "what": "one periodic stack of amorphous Ta₀.₉Hf₀.₁O₂.₄₅ and monolayer MoS₂, with two interfaces", "formula": "Hf3Mo12Ta28H8O80S24", "method": "A stack is periodic, with one perfect trigonal prismatic sheet of 12 formula units between the two faces of a film of the insulator. The film was melted and quenched alone by the learned potential PET-MAD, with every mass set to 25 u, and four hydrogens on each face, which extra anions balance (two H₂O in an oxide). Restraints kept it within 21 Å, the anions apart, and each hydrogen on an anion near its face. That potential, with D3's dispersion, laid the sheet on the film and set the stack's height. Then r²SCAN+rVV10 relaxed its atoms for up to about eight steps at Γ, and r²SCAN at one other k-point lined up the sheet and the film's middle by the potentials at their atoms. The insulator's edges are medians over 6 cells of the glass alone, which PET-MAD quenched and r²SCAN relaxed. They are from PBE0 with 1/ε∞ of exact exchange, in one snapshot of PET-MAD's zero-point and 300 K vibrations. The sheet is cut from the 2H crystal, as r²SCAN+rVV10 relaxes that. Its edges are the free sheet's in HSE06, each moved as spin–orbit coupling moves r²SCAN's. The code is our DFT code, but for the crystal, the spin–orbit shifts and the glass's ε∞, which are VASP's.", "check_against_measurements": {"summary": "This method failed its check, against 20 barriers for holes by photoemission on MoS₂ and WS₂ of one or more layers. A change of insulator was 1.31 eV off (root mean square), where 0.5 was allowed and predicting no change gives 1.28. The values were 1.0 eV off, and the worst, one each of TiO₂ and ZnO, 2.5 eV. Three changes of channel on silica were 0.95 eV off, against 0.57. Six conduction edges by internal photoemission were from 0.4 eV too low to 1.4 eV too high. These figures are from before hydrogen was tethered to the anions in the melt. The channel's gap, which the barrier for electrons subtracts, is unchecked, as are the density, the permittivity and the bonds.", "properties": {}}, "caveats": ["The barriers rest on the dipoles of the film's faces, which the potential and the assumed amount of hydrogen set, and the standard errors leave that out. The potential feels no long-range field, and nothing keeps a film unpolarised. So a stack's barriers are for the film's middle, between faces whose own can differ by 2 eV. An insulator that is grown on a sheet may meet it quite differently, and its screening of the sheet's gap isn't included.", "A stack has a gap if r²SCAN gives it over 0.3 eV at its one k-point. The others are averaged in, and the mean is unsound if they are the majority.", "By our own rule, a cell is partly crystallised if its cations' strongest Bragg peak is over half a perfect crystal's. Glassy ones have 0.15 to 0.4 of it, and some lie between.", "The hybrid's gaps of these glasses can miss those of real films by about 2 eV either way. Silica's is 9.9 eV against a measured 8.9 (Afanas'ev and Stesmans, 2000).", "The quick quench leaves defects in some films, such as molecules of water, or silicon with under four anions."], "this_stack": {"electron_barrier_ev": 1.388, "hole_barrier_ev": 2.15, "r2scan_gap_at_one_k_point_ev": 2.121}, "mean_of_all_stacks": {"electron_barrier_ev": 1.193, "hole_barrier_ev": 2.344, "percent_with_a_gap": 100.0}, "partly_crystallised": false, "strongest_bragg_peak_of_the_cations": 0.274, "closest_pair_across_without_hydrogen": {"atoms": "S–O", "angstrom": 2.89}, "hydrogens_on_no_anion": 0, "oxygens_with_two_or_more_hydrogens": 1, "quench_ps": 13.8, "structure_from_learned_potential": {"lattice_angstrom": [[11.0, 0.0, 0.0], [-5.5, 9.526, 0.0], [0.0, 0.0, 25.383]], "sites_fractional": [["Mo", 0.1615, 0.6693, 0.0566], ["S", 0.8288, 0.3364, 0.9952], ["S", 0.8282, 0.3368, 0.1176], ["Mo", 0.3271, 0.0028, 0.0562], ["S", 0.9959, 0.6702, 0.9955], ["S", 0.9945, 0.6698, 0.1177], ["Mo", 0.1608, 0.17, 0.0563], ["S", 0.8278, 0.8367, 0.9951], ["S", 0.8274, 0.8365, 0.1177], ["Mo", 0.3281, 0.5028, 0.0563], ["S", 0.9944, 0.1699, 0.9952], ["S", 0.9947, 0.1698, 0.1177], ["Mo", 0.4955, 0.8364, 0.0563], ["S", 0.161, 0.5026, 0.9952], ["S", 0.1615, 0.5028, 0.1178], ["Mo", 0.494, 0.3371, 0.0561], ["S", 0.1607, 0.0033, 0.995], ["S", 0.161, 0.0037, 0.1175], ["Mo", 0.6614, 0.6704, 0.0562], ["S", 0.3271, 0.3359, 0.9948], ["S", 0.3278, 0.3365, 0.1176], ["Mo", 0.8284, 0.0031, 0.0564], ["S", 0.495, 0.6698, 0.995], ["S", 0.4948, 0.6698, 0.1174], ["Mo", 0.6622, 0.1697, 0.0564], ["S", 0.3283, 0.8359, 0.9952], ["S", 0.3287, 0.8376, 0.1172], ["Mo", 0.8282, 0.503, 0.0561], ["S", 0.4951, 0.1705, 0.9961], ["S", 0.494, 0.1698, 0.1167], ["Mo", 0.9942, 0.8365, 0.0564], ["S", 0.6617, 0.5043, 0.9948], ["S", 0.6612, 0.5036, 0.1172], ["Mo", 0.9948, 0.336, 0.0565], ["S", 0.6621, 0.0033, 0.9951], ["S", 0.6617, 0.0033, 0.1176], ["O", 0.8019, 0.2976, 0.7291], ["O", 0.2659, 0.4801, 0.2874], ["O", 0.1277, 0.6254, 0.554], ["O", 0.7491, 0.7286, 0.4897], ["O", 0.3858, 0.3439, 0.3531], ["Ta", 0.4279, 0.0534, 0.619], ["Ta", 0.3911, 0.5517, 0.5952], ["O", 0.9446, 0.6637, 0.7704], ["O", 0.5317, 0.1031, 0.7876], ["O", 0.4697, 0.6523, 0.3536], ["O", 0.6129, 0.3211, 0.3448], ["O", 0.3859, 0.8838, 0.6503], ["Ta", 0.9206, 0.7395, 0.4974], ["O", 0.1882, 0.1787, 0.8528], ["O", 0.9271, 0.179, 0.5573], ["O", 0.1095, 0.7469, 0.4717], ["Ta", 0.9966, 0.3488, 0.6987], ["Ta", 0.2016, 0.2958, 0.321], ["Ta", 0.0292, 0.6776, 0.3975], ["O", 0.576, 0.0582, 0.3841], ["O", 0.1054, 0.7114, 0.6503], ["O", 0.2945, 0.713, 0.2298], ["O", 0.884, 0.1381, 0.6793], ["O", 0.2807, 0.2381, 0.2662], ["O", 0.8664, 0.6083, 0.8802], ["O", 0.676, 0.8964, 0.6583], ["O", 0.6814, 0.6659, 0.8282], ["O", 0.4525, 0.5832, 0.7542], ["O", 0.1643, 0.1885, 0.579], ["Ta", 0.6161, 0.2523, 0.7422], ["O", 0.2939, 0.0433, 0.423], ["O", 0.2409, 0.0214, 0.6352], ["Hf", 0.765, 0.0519, 0.6045], ["O", 0.9133, 0.6837, 0.5681], ["O", 0.102, 0.5376, 0.7239], ["Ta", 0.5759, 0.7333, 0.7976], ["O", 0.8442, 0.5357, 0.6664], ["Ta", 0.0942, 0.0066, 0.5939], ["O", 0.8185, 0.3146, 0.405], ["O", 0.6984, 0.9085, 0.5501], ["Ta", 0.0955, 0.2747, 0.5223], ["O", 0.3446, 0.7937, 0.7513], ["O", 0.4804, 0.4448, 0.867], ["O", 0.0819, 0.5428, 0.3882], ["O", 0.5822, 0.419, 0.7168], ["O", 0.4814, 0.2206, 0.5697], ["O", 0.9327, 0.9498, 0.633], ["Ta", 0.8268, 0.9391, 0.7028], ["O", 0.5744, 0.4677, 0.2687], ["O", 0.2201, 0.3967, 0.3931], ["Ta", 0.4622, 0.2661, 0.2922], ["O", 0.7049, 0.4267, 0.7936], ["O", 0.0156, 0.9086, 0.8413], ["O", 0.0084, 0.0211, 0.743], ["O", 0.157, 0.3334, 0.7113], ["O", 0.8624, 0.5785, 0.3579], ["Ta", 0.0061, 0.3419, 0.3976], ["O", 0.8666, 0.5746, 0.4555], ["O", 0.6272, 0.1145, 0.5956], ["O", 0.3946, 0.4183, 0.639], ["Ta", 0.1589, 0.0699, 0.7891], ["Ta", 0.3736, 0.9466, 0.3722], ["O", 0.5147, 0.1649, 0.6814], ["O", 0.6858, 0.1375, 0.4965], ["O", 0.1201, 0.1107, 0.3582], ["O", 0.0189, 0.2814, 0.3279], ["Ta", 0.7105, 0.0738, 0.4319], ["Ta", 0.5942, 0.755, 0.5064], ["Ta", 0.2525, 0.7108, 0.689], ["O", 0.8086, 0.4087, 0.5648], ["O", 0.4094, 0.7262, 0.5409], ["O", 0.0483, 0.3697, 0.4729], ["Hf", 0.3675, 0.3996, 0.7164], ["Ta", 0.6673, 0.4717, 0.8618], ["Ta", 0.9777, 0.5678, 0.6007], ["O", 0.5445, 0.6955, 0.2475], ["O", 0.7103, 0.9006, 0.7648], ["Ta", 0.1278, 0.0404, 0.4228], ["O", 0.1888, 0.7674, 0.8558], ["O", 0.4849, 0.8008, 0.8401], ["O", 0.6253, 0.3355, 0.4701], ["O", 0.3382, 0.9416, 0.5494], ["O", 0.0553, 0.9323, 0.5247], ["O", 0.5671, 0.6237, 0.567], ["O", 0.626, 0.3101, 0.8919], ["O", 0.0018, 0.4096, 0.6312], ["Ta", 0.7788, 0.5759, 0.7249], ["O", 0.9809, 0.8499, 0.4248], ["Ta", 0.3882, 0.6734, 0.2847], ["O", 0.3145, 0.226, 0.7572], ["Ta", 0.6473, 0.267, 0.5344], ["O", 0.4479, 0.5897, 0.4658], ["O", 0.3962, 0.8274, 0.3244], ["Ta", 0.0128, 0.7418, 0.8373], ["O", 0.5324, 0.2131, 0.2331], ["Hf", 0.3753, 0.9025, 0.8171], ["Ta", 0.7142, 0.4282, 0.4019], ["Ta", 0.4321, 0.5123, 0.3994], ["O", 0.2452, 0.4415, 0.55], ["O", 0.3362, 0.6217, 0.654], ["O", 0.2313, 0.9512, 0.7831], ["O", 0.3644, 0.8445, 0.4432], ["O", 0.3845, 0.081, 0.3227], ["O", 0.8979, 0.1324, 0.4161], ["O", 0.6393, 0.8845, 0.447], ["Ta", 0.2827, 0.7838, 0.5102], ["O", 0.7757, 0.7365, 0.7086], ["O", 0.1669, 0.8227, 0.3589], ["O", 0.4386, 0.0432, 0.8848], ["O", 0.608, 0.5213, 0.4052], ["O", 0.1428, 0.1773, 0.472], ["H", 0.5646, 0.6172, 0.2511], ["H", 0.6655, 0.518, 0.2849], ["H", 0.2759, 0.7898, 0.2281], ["H", 0.5944, 0.2827, 0.2087], ["H", 0.3989, 0.3559, 0.877], ["H", 0.1294, 0.1271, 0.8822], ["H", 0.5147, 0.146, 0.8872], ["H", 0.4016, 0.0115, 0.9197]]}, "structure_after_r2scan": {"lattice_angstrom": [[11.0, 0.0, 0.0], [-5.5, 9.526, 0.0], [0.0, 0.0, 25.383]], "sites_fractional": [["Mo", 0.1732, 0.7049, 0.0519], ["S", 0.841, 0.3718, 0.9894], ["S", 0.8404, 0.3731, 0.1126], ["Mo", 0.3391, 0.0383, 0.0524], ["S", 0.0089, 0.7069, 0.9901], ["S", 0.0055, 0.7046, 0.1129], ["Mo", 0.1738, 0.2057, 0.0515], ["S", 0.8411, 0.8729, 0.9892], ["S", 0.8388, 0.8716, 0.1125], ["Mo", 0.3401, 0.5392, 0.0511], ["S", 0.0074, 0.2057, 0.9897], ["S", 0.0066, 0.2054, 0.1127], ["Mo", 0.5074, 0.8726, 0.0514], ["S", 0.1733, 0.5394, 0.9897], ["S", 0.1735, 0.538, 0.1131], ["Mo", 0.5063, 0.3731, 0.0508], ["S", 0.1738, 0.0387, 0.99], ["S", 0.1724, 0.0388, 0.1135], ["Mo", 0.6735, 0.706, 0.0503], ["S", 0.339, 0.3721, 0.9895], ["S", 0.3406, 0.373, 0.1129], ["Mo", 0.84, 0.0387, 0.051], ["S", 0.5062, 0.7062, 0.9893], ["S", 0.5076, 0.7056, 0.1124], ["Mo", 0.6741, 0.206, 0.0512], ["S", 0.3394, 0.8714, 0.9909], ["S", 0.3406, 0.8717, 0.1135], ["Mo", 0.8403, 0.5389, 0.0504], ["S", 0.5049, 0.2044, 0.9914], ["S", 0.5076, 0.2076, 0.1124], ["Mo", 0.0066, 0.8723, 0.0514], ["S", 0.6731, 0.5386, 0.9882], ["S", 0.6737, 0.5397, 0.1118], ["Mo", 0.0071, 0.3725, 0.0512], ["S", 0.6733, 0.0391, 0.9894], ["S", 0.6741, 0.0394, 0.1128], ["O", 0.7954, 0.2886, 0.7279], ["O", 0.2578, 0.4565, 0.2911], ["O", 0.1216, 0.6094, 0.5566], ["O", 0.7397, 0.7083, 0.494], ["O", 0.383, 0.3264, 0.3543], ["Ta", 0.4192, 0.0439, 0.6202], ["Ta", 0.3904, 0.5396, 0.6001], ["O", 0.9485, 0.6754, 0.7698], ["O", 0.524, 0.1032, 0.7883], ["O", 0.471, 0.6348, 0.3537], ["O", 0.6085, 0.3011, 0.3452], ["O", 0.3833, 0.8763, 0.6516], ["Ta", 0.9147, 0.7265, 0.4947], ["O", 0.1873, 0.1915, 0.8504], ["O", 0.9236, 0.1741, 0.5583], ["O", 0.1031, 0.7253, 0.4735], ["Ta", 0.9917, 0.3414, 0.6999], ["Ta", 0.1929, 0.2694, 0.3261], ["Ta", 0.0257, 0.6607, 0.3984], ["O", 0.5717, 0.0414, 0.3891], ["O", 0.1035, 0.7044, 0.6528], ["O", 0.2884, 0.6957, 0.2333], ["O", 0.8864, 0.1331, 0.6771], ["O", 0.267, 0.2088, 0.2706], ["O", 0.8771, 0.6168, 0.8774], ["O", 0.6717, 0.8958, 0.6591], ["O", 0.6824, 0.6695, 0.8303], ["O", 0.4494, 0.5807, 0.7568], ["O", 0.1376, 0.1441, 0.5786], ["Ta", 0.6112, 0.2499, 0.742], ["O", 0.2885, 0.0183, 0.4282], ["O", 0.2282, 0.9999, 0.6328], ["Hf", 0.7602, 0.0489, 0.6038], ["O", 0.9496, 0.7202, 0.5708], ["O", 0.0975, 0.5301, 0.7255], ["Ta", 0.5762, 0.7337, 0.7985], ["O", 0.8413, 0.5393, 0.6672], ["Ta", 0.0723, 0.9603, 0.5912], ["O", 0.814, 0.2935, 0.4093], ["O", 0.6918, 0.8964, 0.5534], ["Ta", 0.0974, 0.2589, 0.5254], ["O", 0.3397, 0.7917, 0.7533], ["O", 0.4844, 0.4335, 0.8599], ["O", 0.0781, 0.5246, 0.391], ["O", 0.5792, 0.4138, 0.7206], ["O", 0.4714, 0.2094, 0.5695], ["O", 0.9254, 0.9258, 0.6357], ["Ta", 0.8219, 0.9334, 0.7024], ["O", 0.5617, 0.4391, 0.2665], ["O", 0.2178, 0.3794, 0.396], ["Ta", 0.4515, 0.2401, 0.2942], ["O", 0.7181, 0.4303, 0.7933], ["O", 0.0189, 0.9169, 0.8468], ["O", 0.0015, 0.0185, 0.7455], ["O", 0.155, 0.3295, 0.7133], ["O", 0.8592, 0.5564, 0.3586], ["Ta", 0.0069, 0.3268, 0.4031], ["O", 0.8595, 0.5572, 0.4565], ["O", 0.6224, 0.1127, 0.5979], ["O", 0.3944, 0.4071, 0.6443], ["Ta", 0.1505, 0.0653, 0.7912], ["Ta", 0.372, 0.9232, 0.3744], ["O", 0.5046, 0.1583, 0.682], ["O", 0.6835, 0.1292, 0.5018], ["O", 0.1185, 0.0935, 0.3674], ["O", 0.0116, 0.2574, 0.334], ["Ta", 0.7109, 0.0672, 0.4373], ["Ta", 0.5876, 0.7415, 0.5095], ["Ta", 0.2502, 0.7037, 0.6913], ["O", 0.7998, 0.4207, 0.5657], ["O", 0.4024, 0.7072, 0.5434], ["O", 0.0566, 0.3638, 0.4771], ["Hf", 0.363, 0.3925, 0.721], ["Ta", 0.678, 0.476, 0.8614], ["Ta", 0.974, 0.5653, 0.6026], ["O", 0.5287, 0.6609, 0.2447], ["O", 0.7069, 0.9014, 0.7646], ["Ta", 0.1265, 0.0206, 0.4327], ["O", 0.1951, 0.7704, 0.8601], ["O", 0.4865, 0.8041, 0.8408], ["O", 0.6193, 0.3183, 0.4707], ["O", 0.3318, 0.9257, 0.5499], ["O", 0.0467, 0.9311, 0.5126], ["O", 0.5655, 0.6134, 0.5714], ["O", 0.6426, 0.3168, 0.8916], ["O", 0.9916, 0.4054, 0.6331], ["Ta", 0.7793, 0.5761, 0.7276], ["O", 0.9729, 0.8239, 0.4237], ["Ta", 0.3818, 0.6475, 0.2854], ["O", 0.3116, 0.2146, 0.7582], ["Ta", 0.6421, 0.2624, 0.537], ["O", 0.4479, 0.5783, 0.4665], ["O", 0.3953, 0.8073, 0.3269], ["Ta", 0.0256, 0.755, 0.8368], ["O", 0.5159, 0.1802, 0.2355], ["Hf", 0.3746, 0.9014, 0.8193], ["Ta", 0.7101, 0.4087, 0.4018], ["Ta", 0.43, 0.4963, 0.4006], ["O", 0.2432, 0.4192, 0.5572], ["O", 0.3345, 0.6135, 0.6572], ["O", 0.2136, 0.9356, 0.7865], ["O", 0.3583, 0.8197, 0.4448], ["O", 0.3786, 0.0597, 0.327], ["O", 0.9, 0.12, 0.4262], ["O", 0.639, 0.8758, 0.4522], ["Ta", 0.2767, 0.7655, 0.5119], ["O", 0.7611, 0.7288, 0.712], ["O", 0.1642, 0.8019, 0.3594], ["O", 0.4337, 0.0534, 0.8838], ["O", 0.6035, 0.5006, 0.4065], ["O", 0.1648, 0.1822, 0.4737], ["H", 0.5465, 0.5806, 0.2488], ["H", 0.6591, 0.4898, 0.2768], ["H", 0.2645, 0.7685, 0.2347], ["H", 0.5707, 0.2432, 0.2077], ["H", 0.4021, 0.3452, 0.8691], ["H", 0.1275, 0.1513, 0.8807], ["H", 0.5166, 0.1522, 0.8857], ["H", 0.397, 0.0245, 0.9191]]}, "definitions": "The barrier for holes is the channel's valence edge less the insulator's, and that for electrons is the insulator's conduction edge less the channel's. By our own rule, the glass's valence edge passes over one filled level for every 20 anions, which in oxides usually puts it 0.2 to 0.7 eV under the highest, and with nitrogen can put it further. Its conduction edge passes over up to as many empty levels that are spread over fewer than ten atoms.", "run_times": ["r²SCAN and HSE06 on the channel in our DFT code, 2 runs (3 to 12 atoms): 8 to 30 s each on 16 vCPUs (AMD EPYC, Intel Xeon).", "melt, quench and vibrations of the glass with PET-MAD, 6 runs (100 atoms): 1,590 to 1,985 s each on 4 vCPUs (AMD EPYC).", "r²SCAN relaxation of the glass in our DFT code, 6 runs (100 atoms): 165 to 435 s each on 16 vCPUs (AMD EPYC, Intel Xeon).", "levels of the glass in our DFT code, once with HSE06 and twice with dielectric-dependent PBE0, 6 runs (100 atoms): 236 to 501 s each on 16 vCPUs (AMD EPYC).", "melt and quench of the film with PET-MAD, 16 runs (119 atoms): 1,357 to 2,271 s each on 4 vCPUs (AMD EPYC, Intel Xeon).", "relaxation of the sheet on the film with PET-MAD and D3, 16 runs (155 atoms): 177 to 1,495 s each on 4 vCPUs (AMD EPYC, Intel Xeon).", "r²SCAN+rVV10 relaxation of the stack in our DFT code, 16 runs (155 atoms): 76 to 214 s each on 16 vCPUs (AMD EPYC, Intel Xeon)."]}